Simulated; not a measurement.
{"formula": "HfV3C2As2", "space_group": "P3m1", "property": "Bader charges", "method": {"name": "r²SCAN, with Bader's analysis of the density", "program": "our DFT code", "known_error": "In our tests on over 100 crystals, our DFT code's and VASP's mean charges of an element differed by 0.01 e in the median, and by about 0.3 e at most, in perchlorates, where our DFT code's match a calculation with all the electrons."}, "notes": ["Sites are numbered by element in the order of the structure's list, and are given only where an element's atoms differ by 0.05 e or more.", "A Bader charge is not an oxidation state: in a salt it's usually smaller, and in an alloy it also counts how the atoms share the space.", "Our own script averages the atoms' charges, and gives any maximum of the density on a bond between two like atoms of a non-metal or metalloid to those atoms.", "Electrons between the atoms, as in an electride, count as an atom's unless the density has a maximum there.", "The values leave out spin–orbit coupling."], "structure": {"cell": {"a": 3.192, "c": 11.534}, "sites": [["Hf", "1a", 0, 0, 0], ["V", "1a", 0, 0, 0.3246], ["V", "1b", "1/3", "2/3", 0.5001], ["V", "1b", "1/3", "2/3", 0.8021], ["C", "1c", "2/3", "1/3", 0.4132], ["C", "1c", "2/3", "1/3", 0.8901], ["As", "1a", 0, 0, 0.6517], ["As", "1b", "1/3", "2/3", 0.177]], "relaxed_in": "r²SCAN", "starting_structure": "a calculated one from the Open Quantum Materials Database"}, "values": {"mean_charges_e": {"Hf": 1.72, "V": 1.36, "C": -1.86, "As": -1.03}, "charges_of_unlike_sites_e": {"C1": -1.76, "C2": -1.97, "As1": -0.96, "As2": -1.1}, "mean_basin_volumes_Å3": {"Hf": 12.1, "V": 8.8, "C": 12.0, "As": 19.5}}, "ground_state": {"method": "r²SCAN", "program": "our DFT code", "energy_above_hull_meV_per_atom": 53, "magnetic_order": "none"}, "run_times": {"this_property": ["Our DFT code, r²SCAN single point with Bader charges (8 atoms, 1,215 k-points): 43 s on 4 vCPUs (AMD EPYC)."]}}